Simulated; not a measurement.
{"formula": "ZnSnAs2", "space_group": "I-42d", "property": "the gap in a hybrid made for molecules, with unscreened exchange at long range", "method": {"name": "a long-range corrected hybrid, starting from the crystal as relaxed in r²SCAN+rVV10", "program": "dft", "settings": {"hybrid": "LC-wPBE"}, "run_in": "LC-ωPBE", "as_run": ["The DFT code calculated the crystal as relaxed in r²SCAN+rVV10, with no atom moved, in LC-ωPBE, which has no exact exchange at short range and 100% at long range, on PBE."], "in_general": "CAM-B3LYP (Yanai et al., 2004) and LC-ωPBE (Vydrov and Scuseria, 2006) lack a crystal's screening. Spin–orbit coupling and zero-point motion are left out. Allowing for those, in our tests CAM-B3LYP's gaps were 1 to 3 eV too wide in semiconductors and main-group oxides, and LC-ωPBE's 4 to 5, reaching 5 and 7 with partly filled d shells. CAM-B3LYP was within about 1 eV in alkali halides and alkaline-earth fluorides. The DFT code gives the levels and the moments. Our own scripts find the band edges, taking levels between the k-mesh's points from a like hybrid of shorter range."}, "notes": ["The DFT code calculated the crystal as relaxed in r²SCAN+rVV10, with no atom moved, in LC-ωPBE, which has no exact exchange at short range and 100% at long range, on PBE."], "structure": {"cell": {"a": 5.84, "c": 11.715}, "sites": [["Zn", "4a", 0, 0, 0], ["Sn", "4b", 0, 0, 0.5], ["As", "8d", 0.2262, 0.25, 0.125]], "relaxed_in": "r²SCAN+rVV10", "starting_structure": "a measured one from the Crystallography Open Database"}, "values": {"band_gap_by_LC-ωPBE_in_eV": 4.85}, "notes_on_the_results": {"notes": ["Band gap (LC-ωPBE): 4.85 eV, direct, at Γ. r²SCAN+rVV10's own gap is 0.37 eV, and direct."]}, "run_times": {"this_calculation": ["LC-ωPBE single point (8 atoms, 75 k-points): 1.9 min on 16 vCPUs (Intel Xeon).", "The DFT code, double-range-separated hybrid single point with band energies (8 atoms, 75 k-points, bands at 2 k-points): 2.4 min on 16 vCPUs (Intel Xeon).", "Together these used 68 vCPU-minutes."]}}